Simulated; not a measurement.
{"material": "amorphous In₃₉Sn₃₉Zn₂₂ oxide", "nominal_atomic_percent": {"In": 15.09, "O": 61.32, "Sn": 15.09, "Zn": 8.51}, "how_its_cells_were_made": "The learned potential PET-MAD-S 1.6 cooled 6 melts of about 100 atoms (starting temperature 3400 to 3900 K) at 74 to 85 K/ps, with its pressure corrected to DFT's, to 45% of their starting temperature, and then to 300 K in a few ps. VASP, in r²SCAN+rVV10 without spin, then relaxed each glass's atoms and volume at 0 K. Springs kept the hot anions from pairing. So fast a quench leaves more disorder than a real glass has, and the composition may really crystallise or unmix.", "cell": "Number 2 of 6. One cell's values scatter about the glass's.", "atoms_in_the_cell": {"In": 14, "O": 59, "Sn": 15, "Zn": 8}, "structure": {"method": "A learned potential's quench, last relaxed in r²SCAN+rVV10 by our DFT code.", "cubic_cell_side_angstrom": 10.696, "positions_angstrom": {"In": [[8.04, 3.19, 6.49], [2.09, 6.89, 8.59], [10.17, 7.67, 3.35], [3.72, 10.05, 3.37], [7.38, 6.85, 8.21], [9.89, 8.83, 9.31], [8.7, 9.59, 6.2], [10.01, 1.56, 9.08], [5.62, 4.45, 2.7], [2.58, 2.34, 2.86], [5.05, 9.23, 6.07], [1.16, 2.68, 6.6], [1.61, 9.44, 0.82], [10.17, 5.9, 6.9]], "O": [[9.8, 1.55, 2.5], [6.04, 7.75, 9.65], [0.11, 0.06, 10.56], [1.37, 4.08, 2.71], [1.41, 2.34, 9.0], [8.96, 3.33, 4.54], [0.92, 2.17, 4.56], [4.57, 0.93, 2.25], [7.18, 3.04, 2.35], [8.46, 1.56, 10.57], [1.88, 0.36, 2.85], [1.22, 0.51, 7.14], [9.82, 5.94, 4.64], [8.5, 9.23, 0.2], [5.87, 2.87, 10.65], [9.53, 4.02, 10.6], [3.07, 2.58, 0.83], [6.46, 5.28, 4.4], [4.21, 0.37, 5.15], [4.25, 1.85, 9.09], [5.32, 8.79, 4.02], [3.39, 6.16, 6.87], [1.12, 4.67, 5.74], [1.55, 5.27, 0.36], [3.97, 6.11, 4.21], [1.01, 7.27, 6.52], [9.04, 0.56, 4.93], [3.7, 9.74, 7.68], [9.57, 6.29, 1.83], [9.08, 10.56, 8.21], [0.52, 5.52, 8.71], [0.18, 9.46, 5.15], [2.95, 8.62, 5.28], [8.17, 5.29, 6.8], [6.7, 2.07, 5.15], [0.53, 7.79, 10.68], [3.22, 8.65, 1.91], [3.2, 2.28, 6.83], [9.92, 2.82, 7.4], [1.4, 6.84, 3.41], [3.82, 4.59, 9.39], [8.36, 8.22, 4.43], [5.33, 3.87, 6.63], [6.24, 5.2, 8.95], [7.03, 2.32, 8.12], [6.09, 7.28, 6.52], [6.72, 5.21, 0.9], [10.43, 9.56, 2.41], [6.42, 7.88, 1.79], [5.81, 10.54, 10.04], [1.24, 8.88, 8.48], [3.05, 10.56, 10.27], [4.23, 5.69, 1.57], [3.53, 7.35, 9.94], [7.55, 0.08, 2.45], [4.18, 3.29, 3.85], [9.12, 7.87, 7.43], [6.76, 10.01, 6.9], [8.72, 6.78, 9.87]], "Sn": [[7.75, 3.4, 0.45], [9.21, 0.1, 1.16], [2.28, 6.57, 5.17], [10.35, 5.9, 10.65], [0.12, 0.37, 3.89], [4.72, 2.23, 5.47], [5.06, 6.07, 10.39], [5.43, 3.41, 8.65], [2.24, 3.7, 10.16], [1.57, 9.29, 6.57], [2.79, 0.75, 8.37], [4.62, 1.2, 0.32], [10.68, 4.16, 4.08], [7.98, 1.72, 3.63], [5.1, 5.72, 5.85]], "Zn": [[7.88, 6.84, 1.05], [4.64, 7.43, 2.66], [4.39, 9.05, 9.43], [6.6, 9.12, 0.32], [7.91, 6.36, 4.95], [2.3, 5.77, 2.09], [7.1, 0.36, 8.53], [7.06, 9.09, 3.26]]}}, "density": {"method": "The volume that VASP's r²SCAN+rVV10 gave after the learned potential's quench.", "known_error": "It was 4% from the measured density (root mean square) in 45 oxide glasses and dense films.", "g_per_cm3": 6.59}, "thermal_conductivity": {"method": "Calculated by the harmonic theory of Allen and Feldman, in r²SCAN+rVV10 without spin, by our plane-wave PAW DFT code. That relaxed the cell's atoms again at its volume, to 0.003 eV/Å, and found its force constants by perturbation theory, at 500 eV and Γ. They were interpolated to 4×4×4 wavevectors, with the long-ranged forces of the Born charges. A mode's diffusivity sums its couplings to the others by the heat flux, and we gave that sum's delta function a Gaussian's standard deviation of 1 meV, which is four spacings of the lower half of the modes. The modes have Bose–Einstein statistics, and the structure is frozen at every temperature. Anharmonicity, the long free paths of sound waves, any electrons' heat and a film's interfaces are left out.", "known_error": "It usually reads low, and it failed its check on films. For about 55 bulk oxide glasses at room temperature, it gave a median 0.8 of the measured value, and 0.65 to 1.1 for eight in ten. About a quarter of those were measured as diffusivities, which we multiplied by our own heat capacities. For 19 oxide and nitride films the median was 0.8 too, but that range was 0.5 to 1.6, and it predicted the changes between one laboratory's films no better than assuming none. In–Zn and In–Ga–Zn oxides read 0.45 to 0.75, and no oxide of Hf or Zr could be checked. Other temperatures are nearly unchecked, and the cold values can be much lower still, as Si₃N₄'s was at 100 K.", "at_300_k_w_per_m_k": 0.784, "along_x_y_and_z_at_300_k_w_per_m_k": [0.79, 0.79, 0.773], "by_temperature_w_per_m_k": {"100 K": 0.448, "150 K": 0.584, "200 K": 0.677, "250 K": 0.74, "300 K": 0.784, "400 K": 0.838, "500 K": 0.867, "600 K": 0.885}}, "dielectric_response": {"method": "Perturbation theory in r²SCAN+rVV10 by our DFT code, on a shifted 2×2×2 mesh, with the ions' part from the harmonic modes at Γ. One soft mode can dominate that part in a cell.", "known_error": "These weren't themselves checked against measurements. In 356 oxide cells both constants were a median 2% above those of a method in VASP, whose static constant erred by about 25% against measured oxides. That one was 1.6 to 1.8 times too high for five of nine films with much La or Zr, and only 0.4 to 0.6 of the four highest measured constants, those of Nb₂O₅, SrTa₂O₆, LaLuO₃ and a bismuth borate.", "electronic_dielectric_constant": 4.39, "static_dielectric_constant": 15.5, "mean_born_charges_e": {"In": 3.36, "O": -2.11, "Sn": 3.98, "Zn": 2.19}}, "run_times": ["r²SCAN+rVV10 relaxation, perturbation theory with a field and Allen–Feldman sums in our DFT code (96 atoms): 598 s on 16 vCPUs (AMD EPYC)."]}